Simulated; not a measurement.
{"formula": "C8H8ClCuN2", "space_group": "P-1", "property": "refractive index and optical absorption", "method": {"name": "r²SCAN+rVV10 by independent particles, moved to HSE06's gap, without excitons, local fields, phonons or spin–orbit coupling", "program": "dft", "known_error": "In our tests on three crystals of molecules or rare-gas atoms the refractive index was 6 to 9% too high, partly because their relaxed cells are denser than the measured ones."}, "notes": ["Local fields, which are strong in a molecule or a molecular ion, would lower the index most along its bonds, and can halve the birefringence.", "The onsets rest on HSE06's gap, which is too narrow in such crystals, and leave out excitons, which lower a real edge and so take back much of that error, or reverse it. In our two tests, that gap lay 0.3 and 0.4 eV above the measured edge of absorption.", "Coordinates of k are in the reciprocal axes of the conventional cell.", "The remaining notes are on the crystal's structure and ground state.", "r²SCAN binds monovalent Cu in halides too weakly against divalent Cu and the metal, by 0.3 to 0.5 eV for each Cu atom in our tests against measurement. So it makes the real CuCl, CuBr and CuI unstable, and halides with less Cu too stable.", "r²SCAN+rVV10 puts Cu's and Ag's filled d levels too high, so such a compound's gap is typically 0.6 to 1.1 eV too narrow, and can close."], "structure": {"cell": {"a": 6.979, "b": 7.355, "c": 9.464, "alpha": 113.62, "beta": 97.05, "gamma": 102.53}, "sites": [["N", "2i", 0.1234, 0.2431, 0.9916], ["N", "2i", 0.2061, 0.4817, 0.9058], ["H", "2i", 0.0664, 0.0543, 0.6374], ["H", "2i", 0.0832, 0.7751, 0.3528], ["H", "2i", 0.1517, 0.9703, 0.287], ["H", "2i", 0.2067, 0.5516, 0.8314], ["H", "2i", 0.291, 0.3476, 0.315], ["H", "2i", 0.3857, 0.0358, 0.6039], ["H", "2i", 0.4809, 0.8868, 0.1174], ["H", "2i", 0.479, 0.2997, 0.5055], ["Cu", "1a", 0, 0, 0], ["Cu", "1g", 0, 0.5, 0.5], ["C", "2i", 0.0254, 0.8592, 0.2932], ["C", "2i", 0.0982, 0.286, 0.8676], ["C", "2i", 0.256, 0.4213, 0.1163], ["C", "2i", 0.3091, 0.5735, 0.0623], ["C", "2i", 0.3329, 0.4638, 0.2725], ["C", "2i", 0.4395, 0.7703, 0.1598], ["C", "2i", 0.4626, 0.6609, 0.3711], ["C", "2i", 0.4852, 0.1889, 0.6843], ["Cl", "2i", 0.1965, 0.7426, 0.7069]], "relaxed_in": "r²SCAN+rVV10", "starting_structure": "a measured one from the Crystallography Open Database"}, "values": {"refractive_index_at_long_wavelengths": 1.78, "electronic_permittivity": 3.18, "refractive_index_at_589_nm": 1.83, "refractive_index_at_589_nm_by_polarisation": {"at 21° from a": 1.58, "at 29° from b": 1.88, "at 47° from c": 1.99}, "birefringence_at_long_wavelengths": 0.37, "birefringence_at_589_nm": 0.408, "abbe_number": 25, "onset_of_direct_absorption_at_1_per_μm_eV": 4.48, "onset_above_band_gap_eV": 0.13, "onset_of_direct_absorption_at_10_per_μm_eV": 4.68, "direct_absorption_at_589_nm_per_μm": 0, "efficiency_of_an_ideal_solar_cell_0.5_μm_thick_by_direct_absorption_percent": 0.0}, "ground_state": {"method": "r²SCAN+rVV10", "program": "dft", "energy_above_hull_meV_per_atom": 170, "magnetic_order": "none"}, "notes_on_the_results": {"notes": ["Every transition is moved up by 1.30 eV, which makes the least direct gap 4.42 eV, as in HSE06. The band gap in HSE06 is 4.35 eV, and without phonons nothing is absorbed between the two.", "The transition across r²SCAN+rVV10's least direct gap, at the zone-boundary point k = (0.5, 0, 0), is weak: its Kane energy 2|p|²/m is 0.02 eV, as a mean over polarisations. The first transition at that point whose mean Kane energy is 1 eV or more lies 0.96 eV higher.", "Some polarisation reaches 1 per μm at 4.43 eV, and at 4.77 eV all of them do, a spread of 0.34 eV. The first polarisation lies at 26° from c and the last at 45° from b, 55° apart. In between, the strongest absorption falls back to 1.7 per μm, at 4.50 eV.", "Up to 11 eV, the mean ε₂, smoothed by 0.1 eV, has peaks of 1.7 at 4.8 eV, 5.3 at 6.0 eV, 4.3 at 6.9 eV and 2.0 at 9.5 eV.", "The remaining notes are on the crystal's structure and ground state.", "Its volume ends 7% smaller than in the measured structure from which it began. The calculation leaves out thermal and zero-point expansion."]}, "run_times": {"this_property": ["HSE06 single point with band energies (40 atoms, 18 k-points, bands at 7 k-points): 27 s on 16 vCPUs (AMD EPYC).", "r²SCAN+rVV10 single point with independent-particle optics (40 atoms, 48 k-points, 176 bands, k·p interpolation between the k-points): 33 s on 16 vCPUs (AMD EPYC).", "r²SCAN+rVV10 single point with independent-particle optics (40 atoms, 48 k-points, 1 k-point for the optics, 58 empty bands): 27 s on 16 vCPUs (AMD EPYC).", "Together these used 23 vCPU-minutes."]}}